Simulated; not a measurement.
{"formula": "TaMo2O8", "space_group": "Cm", "property": "lattice thermal conductivity", "of": {"temperature_K": 600}, "method": {"name": "the phonons' Boltzmann equation by relaxation times, with three-phonon and isotope scattering but none by spins, and wave-like tunnelling between branches, on forces from r²SCAN+U", "program": "The DFT code and phono3py 4.13, with our own scripts for the force constants", "known_error": "In our tests near 300 K, some in PBEsol, crystals that were too anharmonic for this method or had imaginary modes came out at 0.3 to 4 times the measured value."}, "notes": ["The crystal is taken as perfectly ordered, and any mixing of its elements on one kind of site, as in a solid solution, would usually lower the conductivity, and greatly if their masses differ widely.", "The forces are those of the antiferromagnetic state that was calculated, at 0 K. Heat that the spins carry is left out, and so is their scattering of phonons. That scattering would lower the lattice's part, above all where the spins are disordered. In our test at 300 K, MnF₂, MnO and MnTe, and NiO and Fe₂O₃ with a U, came out at 0.7 to 1.4 times their measured conductivities, but Cr₂O₃ at 3.4 times.", "An element's sites are numbered in the order in which the structure lists them.", "Wavevectors q are in the reciprocal axes of the conventional cell.", "The values leave out spin–orbit coupling.", "The remaining notes are on the crystal's structure and ground state.", "The gap in r²SCAN+U may be too narrow, but a U on Mo or W can also open a gap in a crystal that is really a metal.", "r²SCAN+U can choose the wrong magnetic order, or give one to a crystal that really has none.", "A U can give moments to a compound with one d electron that really has none, as it does the metal SrVO₃, and VO₂, whose ions really pair."], "caution": "Some of these results are doubtful; see the notes after them.", "values": {"conductivity_W_per_m_K": null}, "structure": {"cell": {"a": 9.423, "b": 5.896, "c": 6.397, "beta": 96.24}, "sites": [["Ta", "2a", 0, 0, 0], ["Mo", "2a", 0.3617, 0, 0.3067], ["Mo", "2a", 0.6281, 0, 0.7107], ["O", "2a", 0.175, 0, 0.2404], ["O", "2a", 0.4055, 0, 0.5822], ["O", "2a", 0.6746, 0, 0.463], ["O", "2a", 0.8196, 0, 0.8572], ["O", "4b", 0.0837, 0.2287, 0.8494], ["O", "4b", 0.4309, 0.2476, 0.1986]], "relaxed_in": "r²SCAN+U (U = 2.7 eV on Mo)", "starting_structure": "a calculated one from the Alexandria database"}, "ground_state": {"method": "r²SCAN+U", "program": "dft", "energy_above_hull_meV_per_atom": 44, "magnetic_order": "antiferromagnetic"}, "notes_on_the_results": {"notes": ["The conductivity isn't settled, since the fitted force constants give imaginary phonons, among them a long sound wave of 4i cm⁻¹ at q = (0, 0, 1/9) (in the Brillouin zone of Cm), moving the atoms mostly along c, with 38% of its kinetic energy on Mo (20% on Mo1 and 18% on Mo2), 35% on Ta and 28% on O, which may be the fit's error or a real instability.", "With the imaginary modes simply left out, phono3py gives 1.5 W/(m K) at 600 K, as a mean over directions, with principal values from 0.95 to 1.9. That is by relaxation times and tunnelling, and without four-phonon scattering. It may be far off, and counts as no value. In our test in DFT, five real crystals with modes of up to 110i cm⁻¹ came out at 0.3 to 1.9 times their measured conductivities.", "A separate calculation of its harmonic spectrum, by frozen waves, found no imaginary mode at its own wavevectors."]}, "run_times": {"this_property": ["Drawing of randomly displaced supercells: 2 s on 4 vCPUs (Intel Xeon).", "r²SCAN+U single point, 74 runs (spin-polarised): from 27 s (66 atoms, 6 k-points) to 2.6 min (110 atoms, 12 k-points) on 16 vCPUs (AMD EPYC), summing to 78 min.", "PBEsol+U single point, 4 runs (22 atoms, spin-polarised): from 9 s (18 k-points, light settings) to 20 s (24 k-points) on 4 vCPUs (AMD EPYC), summing to 61 s.", "PBEsol+U single point (22 atoms, 120 k-points, spin-polarised): 21 s on 16 vCPUs (AMD EPYC).", "PBEsol+U search for the lowest filling of the orbitals, 2 runs (22 atoms, 8 k-points, spin-polarised, light settings): 8 to 41 s each on 4 vCPUs (AMD EPYC).", "PBEsol+U relaxation (22 atoms, 24 k-points, spin-polarised, 9 steps): 30 s on 16 vCPUs (AMD EPYC).", "PBEsol+U single point with band energies, 2 runs (22 atoms, 120 k-points, spin-polarised): 26 s (bands at 30 k-points) and 48 s (bands at 85 k-points) on 16 vCPUs (AMD EPYC).", "PBEsol+U DFPT permittivity and Born charges with their ground state (22 atoms, 48 k-points, 288-point k-mesh for the field's response in a reduced basis, spin-polarised): 6.7 min on 16 vCPUs (AMD EPYC).", "phono3py, harmonic phonons, after a fit of force constants to given forces (11 atoms, 810 q-points): 2.8 min on 16 vCPUs (AMD EPYC).", "phono3py, phonon Boltzmann transport by relaxation times with three-phonon scattering, after a fit of force constants to given forces (11 atoms, 810 q-points): 5.5 min on 16 vCPUs (AMD EPYC).", "Together these used 26 vCPU-hours."]}}